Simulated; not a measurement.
{"formula": "TaPd2Te3", "space_group": "P2_1/m", "property": "band gap", "method": {"name": "HSE06, without phonons or spin–orbit coupling, but for the values that name the coupling", "program": "dft", "known_error": "In our tests HSE06 closed several narrow gaps, of up to 0.3 eV, and an optical one of 0.75 eV. A zero can also be false where the real crystal has a lower symmetry."}, "notes": ["The calculation keeps the crystal's symmetry, so it could miss a gap that needs orbitals or charges to order, or atoms to pair."], "values": {"band_gap_eV": 0.0, "band_gap_with_spin_orbit_eV": 0.0}, "structure": {"cell": {"a": 7.746, "b": 3.753, "c": 10.492, "beta": 104.69}, "sites": [["Pd", "2e", 0.0566, 0.25, 0.4267], ["Pd", "2e", 0.6061, 0.25, 0.091], ["Ta", "2e", 0.2127, 0.25, 0.7032], ["Te", "2e", 0.5728, 0.25, 0.8204], ["Te", "2e", 0.6966, 0.25, 0.4768], ["Te", "2e", 0.9591, 0.25, 0.1651]], "relaxed_in": "r²SCAN+rVV10", "starting_structure": "a calculated one from the Alexandria database"}, "ground_state": {"method": "r²SCAN+rVV10", "program": "dft", "energy_above_hull_meV_per_atom": 12, "band_gap_eV": 0.0, "band_gap_with_spin_orbit_eV": 0.0, "magnetic_order": "none"}, "notes_on_the_results": {"notes": ["When HSE06 is made self-consistent with spin–orbit coupling, there is still no gap."]}, "run_times": {"this_property": ["HSE06 single point with band energies (12 atoms, 70 k-points, bands at 11 k-points): 56 s on 16 vCPUs (AMD EPYC).", "HSE06 single point (12 atoms, 70 k-points): 41 s on 16 vCPUs (AMD EPYC).", "r²SCAN+SOC single point with band energies (12 atoms, 100 k-points, with a search for the band edges over many further k-points): 41 s on 16 vCPUs (AMD EPYC).", "HSE06+SOC single point with band energies (12 atoms, 70 k-points, bands at 4 k-points): 9.2 min on 16 vCPUs (AMD EPYC).", "r²SCAN single point (12 atoms, 36 k-points): 12 s on 4 vCPUs (AMD EPYC).", "r²SCAN single point (12 atoms, 320 k-points): 20 s on 16 vCPUs (AMD EPYC).", "r²SCAN single point with band energies (12 atoms, 144 k-points, bands at 234 k-points): 24 s on 16 vCPUs (AMD EPYC).", "Together these used 3.3 vCPU-hours."]}}